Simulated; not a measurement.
{"formula": "Ge4Se3S", "space_group": "Pmn2_1", "property": "large polarons", "method": {"name": "r²SCAN, by Fröhlich's model and Feynman's solution of it, from the band masses, the Born charges and the vibrations at Γ", "program": "dft", "known_error": "In our tests on six simple semiconductors and halides, the electrons' coupling lay within 20% of the value that follows from measurements in five (listed by Devreese, arXiv:cond-mat/0004497) and was half of it in CuCl (whose measured phonon we took from memory), and holes, edges of d or f bands and compounds of Pb, Bi or Po weren't tested."}, "notes": ["Spin–orbit coupling is left out. Where an edge is made of the levels of Se, other than s levels, it can change that carrier's mass severalfold, and the other values change with the mass.", "Masses are in electron masses, at the polar phonons' energy from each band edge, and α is the Fröhlich coupling. The model leaves out short-range forces, which can trap a carrier whatever its α.", "Here k is in the reciprocal vectors of the cell that is given."], "caution": "Some of these results are doubtful; see the notes after them.", "values": {"electron_frohlich_coupling": null, "electron_polaron_binding_meV": null, "electron_polaron_mass_m_e": null, "hole_frohlich_coupling": null, "hole_polaron_binding_meV": null, "hole_polaron_mass_m_e": null, "mean_longitudinal_polar_phonon_meV": null}, "structure": {"cell": {"a": 11.241, "b": 5.733, "c": 5.728}, "sites": [["Ge", "2a", 0, 0.2075, 0], ["Ge", "2a", 0, 0.7789, 0.5245], ["Ge", "4b", 0.2488, 0.7232, 0.0049], ["Se", "2a", 0, 0.2253, 0.4562], ["Se", "4b", 0.2499, 0.2704, 0.9542], ["S", "2a", 0, 0.7882, 0.9498]], "relaxed_in": "r²SCAN", "starting_structure": "a calculated one from the Alexandria database"}, "ground_state": {"method": "r²SCAN", "program": "dft", "energy_above_hull_meV_per_atom": 94, "magnetic_order": "none"}, "notes_on_the_results": {"notes": ["A vibration at Γ is imaginary, at 80i cm⁻¹, so the crystal would distort. That vibration's kinetic energy is 58% Ge, 22% Se and 20% S.", "ε∞ is 20.98. What follows is for the undistorted crystal, and leaves out any vibration that stays imaginary with the long wave's own field. By the others, 1/ε∞ − 1/ε₀, as a mean over directions, is 0.0294. The longitudinal polar modes that screen most lie between 15 and 31 meV. Of all this, only ε∞ counts as a value.", "Electrons, at a point near k = (0.02, 0.49, 0.49): the conductivity mass is 0.60, and α uses ⟨√m⟩² = 0.61, over 4 bands. Summed over the polar modes, α is 0.57, and with a mean phonon of 23 meV the length √(ħ/2mω) is 16.6 Å. The polaron is bound by 12.9 meV, and its mass is 0.67. By direction and band, the masses run from about 0.16 to 1.3 or more, so one mass stands for them only roughly. None of these numbers for the electrons counts as a value, since the crystal would distort.", "Holes, at a point near k = (0, 0.5, 0.28): the conductivity mass is 0.32, and α uses ⟨√m⟩² = 0.39. Summed over the polar modes, α is 0.45, and with a mean phonon of 23 meV the length √(ħ/2mω) is 20.7 Å. The polaron is bound by 10.4 meV, and its mass is 0.35. With the band's anisotropy, the coupling is taken to add to the polaron's mass as α = 0.53 would in a round band. By direction and band, the masses run from about 0.20 to 1.8 or more, so one mass stands for them only roughly. None of these numbers for the holes counts as a value, since the crystal would distort.", "With so narrow a calculated gap, ε∞ and a light band's mass can be far off, and the polarons' values with them.", "The remaining notes are on the crystal's structure and ground state.", "At its size, the gap in r²SCAN is typically 20 to 40% too narrow, by our tests, and can be under half the real one."]}, "run_times": {"this_property": ["r²SCAN DFPT Γ-point phonons, permittivity and Born charges with their ground state (16 atoms, 64 k-points, 512-point k-mesh for the density and further k-points of its own for the field's response): 12 min on 16 vCPUs (AMD EPYC).", "r²SCAN single point with band energies, 2 runs (16 atoms, 24 k-points): 27 s (bands at 105 k-points) and 76 s (bands at 393 k-points) on 16 vCPUs (AMD EPYC).", "r²SCAN single point with band energies (16 atoms, 24 k-points, bands at 1 k-point): 26 s on 4 vCPUs (AMD EPYC).", "Together these used 3.7 vCPU-hours."]}}